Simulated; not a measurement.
{"series": "Loss of NMe2 from Bi(NMe2)ₙ as a radical, in the gas", "what_changes": "the number of ligands, n", "about": "These values are gathered from the members' own records, and the series may have further members that aren't given here. A pair of members is compared in the methods that have both. The methods disagree on it if two put it in opposite orders, each by more than any stated margin, and it's otherwise too close to tell if one is within that margin. Signs are counted likewise. A percentage is null where the mean size is within the margin. Agreement between methods doesn't show that they're right.", "quantities": [{"quantity": "the reaction's enthalpy at 298 K, in kJ/mol", "methods_and_checks": ["Single points, in Gaussian bases, on PBE0-D3(BJ) structures, with shared vibrational and spin–orbit terms. CCSD(T) is in a triple-zeta basis, with MP2's correction to quadruple zeta. A member may never have been made. The check that follows covers only the members that are marked as within it. On 36 measured main-group bond enthalpies (nearly all to H, halogens or alkyls, and none of them to Ga or In), ωB97M-V is off by a mean of 10 kJ/mol (3.1%), and passes the marks that were set beforehand."], "members": [{"member": "Bi(NMe2)3", "ωB97M-V": 186.3, "PBE0-D3(BJ)": 179.0, "r²SCAN-D4": 167.9, "ωB97M(2)": 197.2, "CCSD(T)": 196.6}, {"member": "Bi(NMe2)2", "note": "In ωB97M-V the broken-symmetry singlet (a mixture of spins, with ⟨S²⟩ = 0.79 in ωB97M-V) of Bi(NMe2) is only 10 kJ/mol higher, which is too little to be sure of its spin.", "ωB97M-V": 132.2, "PBE0-D3(BJ)": 126.6, "r²SCAN-D4": 117.8, "ωB97M(2)": 142.1, "CCSD(T)": 139.2}, {"member": "Bi(NMe2)", "note": "In ωB97M-V the broken-symmetry singlet (a mixture of spins, with ⟨S²⟩ = 0.79 in ωB97M-V) of Bi(NMe2) is only 10 kJ/mol higher, which is too little to be sure of its spin.", "ωB97M-V": 143.0, "PBE0-D3(BJ)": 141.7, "r²SCAN-D4": 131.8, "ωB97M(2)": 149.6, "CCSD(T)": 141.6}], "agreement": {"margin": 4.0, "all methods": {"on_each_member's_sign": {"agree": 3, "disagree": 0}, "on_each_pair's_order": {"agree": 2, "disagree": 0, "too_close_to_tell": 1}}, "PBE0-D3(BJ) against ωB97M-V": {"on_each_member's_sign": {"agree": 3, "disagree": 0}, "on_each_pair's_order": {"agree": 3, "disagree": 0}, "mean_difference": -4.73, "mean_absolute_difference_as_percent_of_the_mean_size": 3.1, "mean_absolute_difference_in_changes_between_members_as_percent_of_their_mean_size": 11.1}, "r²SCAN-D4 against ωB97M-V": {"on_each_member's_sign": {"agree": 3, "disagree": 0}, "on_each_pair's_order": {"agree": 3, "disagree": 0}, "mean_difference": -14.7, "mean_absolute_difference_as_percent_of_the_mean_size": 9.5, "mean_absolute_difference_in_changes_between_members_as_percent_of_their_mean_size": 13.3}, "ωB97M(2) against ωB97M-V": {"on_each_member's_sign": {"agree": 3, "disagree": 0}, "on_each_pair's_order": {"agree": 3, "disagree": 0}, "mean_difference": 9.13, "mean_absolute_difference_as_percent_of_the_mean_size": 5.9, "mean_absolute_difference_in_changes_between_members_as_percent_of_their_mean_size": 7.9}, "CCSD(T) against ωB97M-V": {"on_each_member's_sign": {"agree": 3, "disagree": 0}, "on_each_pair's_order": {"agree": 2, "disagree": 0, "too_close_to_tell": 1}, "mean_difference": 5.3, "mean_absolute_difference_as_percent_of_the_mean_size": 4.1, "mean_absolute_difference_in_changes_between_members_as_percent_of_their_mean_size": 21.6}}}, {"quantity": "the length of the bond that breaks, in Å", "methods_and_checks": ["Relaxed in PBE0-D3(BJ), in the DFT code. On 33 measured gas-phase bond lengths, PBE0-D3(BJ) is off by a mean of 0.009 Å (0.5%), and passes the marks that were set beforehand."], "members": [{"member": "Bi(NMe2)3", "PBE0-D3(BJ)": 2.137}, {"member": "Bi(NMe2)2", "PBE0-D3(BJ)": 2.128}, {"member": "Bi(NMe2)", "PBE0-D3(BJ)": 2.121}]}]}